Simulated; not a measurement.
{"fragment": "Ti(CH3)2Cp", "formula": "TiC7H11", "abbreviations": {"Cp": "cyclopentadienyl, C5H5"}, "face": "C54-TiSi₂(111)", "about": "Part of a network of reactions for the thermal atomic layer deposition of TiSi2 on itself. The slab was cut from the crystal at rev-vdW-DF2's lattice (a = 4.805, b = 8.267, c = 8.541 Å), and is 6.9 Å thick, with its lowest 42% of atoms held and Si outermost. In rev-vdW-DF2 it had the lowest surface energy of 26 endings of 9 low-index faces that aren't polar, each in its smallest cell, at chemical potentials midway between those of the film's equilibria with its two neighbouring solids. In rev-vdW-DF2's tests of this slab with Cl, CO and an adatom, a finer k-mesh than the energies' moved an energy of adsorption by up to 0.01 eV (1.1%), a wider cell (where the site was the same) by 0.006 eV (0.5%), and more held layers by 0.04 eV (3.5%), where the percentages are of those energies' mean size. The film is taken to be this form of the crystal, though it may grow in another, or be amorphous.", "method": "Plane-wave PAW DFT. rev-vdW-DF2 made the structures and vibrations, from starts that learned potentials proposed, and r²SCAN+rVV10, optB88-vdW and RPBE are single points on those structures. optB88-vdW is close kin to rev-vdW-DF2, so their agreement shows little, and RPBE has no dispersion, so it binds large fragments too weakly. A star marks what is adsorbed. Each fragment is alone in its cell on a clean face, where a film that grows is crowded and rough. Energies are electronic, with no zero-point energy unless they say so. The slab is Ti24Si48, with its lowest 30 atoms held, in a cell of 1.36 nm² by 25 Å, with a dipole correction. Its k-mesh is 2×2 shifted for structures and 3×3 for energies, which are extrapolated from a Gaussian smearing of 0.2 eV. Each energy had a search for lower electronic states. rev-vdW-DF2's also tested for a magnet, and the other methods have spin only where it found one. Free molecules and solids were relaxed in rev-vdW-DF2 too, in cells and meshes of their own, and each method has one cutoff for them and the slab. Atoms count as bonded within 1.22 times the sum of their covalent radii plus 0.1 Å, and hollows of different stacking aren't told apart. Wavenumbers are with the slab held still, so by the reduced mass the stretch of a bond to one of its atoms is too low, by up to about half where that atom is much the lighter.", "search": "The learned potential PET-MAD relaxed 112 starts, which were made by docking it at random sites. It then tried 96 changes to the lowest. Another learned potential relaxed 144 more starts. DFT relaxed 5 of the proposed structures.", "known_errors": ["Against 9 binding energies of H, O and small molecules on Ru, Rh and Ir, derived from measurements, the mean absolute error was 0.33 eV (29% of the mean size) in rev-vdW-DF2, 0.49 (43%) in r²SCAN+rVV10, 0.33 (29%) in optB88-vdW and 0.29 (25%) in RPBE. In rev-vdW-DF2, all of them were too strong. RPBE's error is mostly that of NH₃ and two alkanes, which it binds too weakly or not at all. In rev-vdW-DF2, 7 differences between them of over 0.2 eV (0.61 on average) were 25% off, and 100% had the right sign. So rev-vdW-DF2 missed our pass mark (0.2 eV and 25%, with differences under 50% off and 85% right in sign). Trends between faces are barely tested. No measured case had a halogen, a precursor or a large ligand, or was on Mo or a compound.", "In all 26 whole reactions that were checked against tabulated enthalpies (of metal halides, carbonyls and RuO₄), all four methods put the way from the gaseous precursor to the film too far uphill, by a mean 1.6 to 1.9 eV a molecule (47% to 57% of the mean size). Their spread doesn't show this error, and how it's shared among the steps is unknown.", "A random 75 early fragments were searched again, about three times as hard and from another seed. In rev-vdW-DF2 that found a state over 0.1 eV lower (3% of a mean formation energy) in 6 of them, by at most 0.8 eV. The larger ones among them had had about 50 to 65 starts on PET-MAD, where later ones have 112."], "first_starts_that_became_something_else_on_PET-MAD": {"Ti(CH3)(Cp)* + CH3*": 26, "Ti(cyclo[CCHCHCHCH])(CH3)2* + H*": 3, "Ti(Cp)* + 2 CH3*": 3, "TiH(cyclo[CCHCHCHCH])(CH3)2*": 1, "others": 1}, "formation_energy_eV": {"reaction": "Ti(solid) + 7 CH4(g) → Ti(CH3)2(Cp)* + 8.5 H2(g)", "rev-vdW-DF2": 5.41, "r²SCAN+rVV10": 6.03, "optB88-vdW": 5.28, "RPBE": 7.4, "range": "2.12 eV, 35% of their mean size (0.75 eV without RPBE)", "signs": "agree"}, "in_rev-vdW-DF2": {"bonded": "Ti to 2 Si and 1 Ti; C to 1 Si", "bonds_to_the_slab_Å": {"Ti1–Si(s)": [2.75, 2.86], "Ti1–Ti(s)": [2.85], "C2–Si(s)": [1.97]}, "own_bonds_Å": {"Ti1–C2": 2.54, "Ti1–H4": 2.06, "Ti1–C6": 2.16, "Ti1–C10": 2.38, "Ti1–C12": 2.37, "C10–C12": 1.42, "Ti1–C14": 2.36, "C12–C14": 1.42, "Ti1–C16": 2.39, "C14–C16": 1.42, "Ti1–C18": 2.4, "C10–C18": 1.42, "C16–C18": 1.42}, "bader_charge_e": -0.05, "bader_charges_e": {"Ti1": 1.49, "C2": -0.71, "C6": -0.42, "C10": -0.15, "C12": -0.15, "C14": -0.16, "C16": -0.13, "C18": -0.1}, "work_function_eV": {"clean": 4.68, "with_it": 4.07}, "d_band_centre_of_the_bonded_atoms_when_clean_eV": 1.13, "largest_move_of_a_slab_atom_Å": 0.5, "poses_and_their_eV_above_it_on_the_structures_mesh": [["Ti to 2 Si and 1 Ti; C to 1 Si", 0.0], ["Ti to 3 Si and 1 Ti; C to 1 Si", 0.11], ["Ti to 3 Si and 1 Ti; C to 1 Si (×2)", 0.15]], "structure_Å": "Ti1 0.00 0.00 1.78; C2 2.08 1.42 2.07; H3 2.00 2.26 2.78; H4 1.80 0.49 2.64; H5 3.15 1.24 1.86; C6 1.00 -1.73 2.61; H7 1.83 -2.04 1.95; H8 0.28 -2.57 2.64; H9 1.40 -1.60 3.62; C10 -2.07 -0.28 2.93; H11 -2.75 -1.10 2.70; C12 -2.07 1.00 2.31; H13 -2.73 1.33 1.51; C14 -1.06 1.78 2.91; H15 -0.81 2.81 2.65; C16 -0.43 0.99 3.91; H17 0.40 1.29 4.55; C18 -1.06 -0.28 3.92; H19 -0.80 -1.12 4.56; Ti(s) 0.09 0.14 -1.07; Si(s) -1.46 -1.58 0.07; Si(s) 1.48 1.93 0.27"}, "doubts": ["Some of these results are doubtful; see the notes after them."], "notes_on_the_results": {"doubts": ["In DFT 1 of its 5 starts didn't stay whole, and the lowest of those became Ti(CH3)(Cp)* + CH3*, so this minimum may be a high and short-lived one, whose energy is no guide to how strongly the face binds it."]}, "run_times": ["a search for a fragment's poses with the learned potential PET-MAD (91 atoms): 803 s on 16 vCPUs (AMD EPYC).", "relaxations with a learned potential, and not DFT (91 atoms): 33 s on one shared H100.", "rev-vdW-DF2 relaxation of a slab, 6 runs (72 to 91 atoms): 25 to 1,563 s each on 16 vCPUs (AMD EPYC, Intel Xeon).", "rev-vdW-DF2 single point on a slab, with a search for lower electronic states, 3 runs (72 to 91 atoms): 14 to 440 s each on 16 vCPUs (AMD EPYC).", "r²SCAN+rVV10 single point on a slab, with a search for lower electronic states, 2 runs (72 to 91 atoms): 85 to 138 s each on 16 vCPUs (AMD EPYC).", "optB88-vdW single point on a slab, with a search for lower electronic states, 2 runs (72 to 91 atoms): 27 to 37 s each on 16 vCPUs (AMD EPYC).", "RPBE single point on a slab, with a search for lower electronic states, 2 runs (72 to 91 atoms): 19 to 101 s each on 16 vCPUs (AMD EPYC, Intel Xeon).", "rev-vdW-DF2 force constants of an adsorbate by finite differences in the DFT code, 4 runs (91 atoms): 289 to 1,513 s each on 16 vCPUs (AMD EPYC, Intel Xeon)."]}